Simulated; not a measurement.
{"formula": "Ba4Sn3O10", "space_group": "I4/mmm", "property": "point defect", "of": {"defect": "interstitial Sn"}, "method": {"name": "DD-RSH-CAM supercell at one k-point, with the atoms held where r²SCAN left them after a search in PBEsol, and corrected for its size", "program": "VASP 6.6.1, with our DFT code for the band gap and the permittivities, and pydefect 0.10.1 for the correction", "known_error": "This sort of defect wasn't checked systematically, but donors' levels deeper than 0.1 eV were 0.4 eV from measured ones on average, and anion vacancies' 0.2 eV."}, "notes": ["Charges from +4 to −2 were calculated, in a supercell of 85 atoms whose images lie 9.3 Å apart. There, at one mean-value k-point, away from Γ, VASP relaxed 27 defect structures with PBEsol, and then, with r²SCAN, the best at each charge that the defect held. A relaxation stops, often at its first step in the second functional, once it is predicted to gain under 4 meV more in the first or 8 meV in the second, and that gain is counted. One that runs out of steps may have up to 50 meV left. The size correction (after Kumagai and Oba) uses a static permittivity of 14.9 to 18.6 by axis.", "In our tests on nine oxides of Zn, Cd or main-group metals, DD-RSH-CAM's gap was always wider than the measured one, by 0.7 eV on average. So this gap may be too wide, and levels may lie nearer one edge or both than is given.", "The remaining notes are on the crystal's structure and ground state.", "The gap of an oxide of Zn, Cd, In or tetravalent Sn in r²SCAN is often half the real one."], "caution": "Some of these results are doubtful; see the notes after them.", "values": {"host_band_gap_eV": 4.41, "stable_charges": [4, 2, -1], "further_charges_may_be_stable": true, "transition_levels": [{"charges": "+4/+2", "above_valence_band_eV": 2.76, "below_conduction_band_eV": 1.65}, {"charges": "+2/-1", "above_valence_band_eV": 4.2, "below_conduction_band_eV": 0.21}]}, "structure": {"cell": {"a": 4.143, "c": 29.83}, "sites": [["Ba", "4e", 0, 0, 0.2969], ["Ba", "4e", 0, 0, 0.4313], ["Sn", "2a", 0, 0, 0], ["Sn", "4e", 0, 0, 0.1387], ["O", "4c", 0, 0.5, 0], ["O", "4e", 0, 0, 0.0692], ["O", "4e", 0, 0, 0.2078], ["O", "8g", 0, 0.5, 0.1379]], "relaxed_in": "r²SCAN", "starting_structure": "a calculated one from the Alexandria database"}, "ground_state": {"method": "r²SCAN", "program": "our DFT code", "energy_above_hull_meV_per_atom": 0, "magnetic_order": "none"}, "notes_on_the_results": {"notes": ["VASP then ran DD-RSH-CAM on eight of the defect's structures and on the perfect cell, with the atoms held. Those are the states that were stable in r²SCAN or might become so, and the hybrid hasn't tested any other charge. The valence-band top is the perfect cell's highest level, moved by r²SCAN's step from its k-point to the true top, and the gap of 4.4 eV is DD-RSH-CAM's by our DFT code. These values leave out spin–orbit coupling, which hardly changes the ground state's gap. DD-RSH-CAM's share of exact exchange falls from 100% at short range to 24% at long range, which is the inverse of the crystal's electronic permittivity, and is half way between at 0.3 Å.", "As the Fermi level rises through the gap, the defect's charge goes from +4 to +2, then −1. (+4/+2) lies 2.76 eV above the valence-band top and 1.65 eV below the conduction-band bottom. It takes more than one electron at once (negative U), and there the charge +3 lies 0.49 eV higher. (+2/−1) lies 4.20 eV above the valence-band top and 0.21 eV below the conduction-band bottom. It takes more than one electron at once (negative U), and there the charge +1 lies 0.14 eV higher by a hydrogen-like estimate and 0 lies 0.33 eV higher by a hydrogen-like estimate.", "Counting from the valence-band top, the study from r²SCAN's energies, in HSE06's gap of 3.1 eV, has (+4/+2) at 1.87 eV; (+2/+1) shallow, about 0.062 eV from the conduction-band bottom by a hydrogen-like model; (+1/0) shallow, about 0.015 eV from the conduction-band bottom by a hydrogen-like model. That puts (+4/+2) 1.26 eV below HSE06's conduction-band bottom.", "At a charge of +2, it has 4 O at 2.06 to 2.49 Å, and one Ba atom has moved 2.0 Å away from it. At a charge of +4, it has 6 O at 1.98 to 2.26 Å, and one Ba atom has moved 2.1 Å away from it. At a charge of −1, with one unpaired electron and 56% of the atoms' spin on one Sn, it has 1 O at 2.00 Å, and one O atom has moved 1.9 Å away from it.", "In DD-RSH-CAM some of the charge is in a band at a charge of +1, so that state is left out.", "At a charge of −2, DD-RSH-CAM leaves a force of 0.7 eV/Å, net of any in the perfect cell, on an atom of a localised state that misses being stable by 0.36 eV, so that state might gain up to some tenths of an eV by relaxing.", "Each charge's spin was chosen at a k-point that splits degenerate levels, and in PBEsol unless another came close there, so a higher one may be the true one. Only its likeliest places were calculated, so a lower one may have been missed. At a charge of +2 and +4 it has pushed one Ba so far that it may have taken that atom's site, and left that atom as the interstitial. The two may then cost less apart. Only the nearest neighbours are listed, so longer bonds may be left out.", "A charge of +1 or 0 came out stable in r²SCAN, and here its energy is only an estimate, so the level that skips it may be false."]}, "run_times": {"this_property": ["Our DFT code, r²SCAN DFPT permittivity and Born charges with their ground state (17 atoms, 81 k-points, further k-points of its own for the field's response): 18 s on 16 vCPUs (AMD EPYC).", "Our DFT code, RPA@r²SCAN dielectric matrix at one q-point with its ground state (17 atoms, 9 k-points, 1,068 empty bands, 150 eV screening cutoff): 47 s on 16 vCPUs (AMD EPYC).", "Our DFT code, DD-RSH-CAM single point (17 atoms, 49 k-points): 71 s on 16 vCPUs (AMD EPYC).", "Our DFT code, DD-RSH-CAM's screened stand-in single point with band energies (17 atoms, 49 k-points, bands at 2 k-points): 2.1 min on 16 vCPUs (AMD EPYC).", "Our DFT code, r²SCAN single point (17 atoms, 49 k-points): 8 s on 4 vCPUs (AMD EPYC).", "Our DFT code, HSE06 single point with band energies (17 atoms, 49 k-points, bands at 2 k-points): 71 s on 16 vCPUs (AMD EPYC).", "Our DFT code, r²SCAN single point with band energies (17 atoms, 81 k-points, bands at 4 k-points): 13 s on 4 vCPUs (AMD EPYC).", "Our DFT code, r²SCAN DFPT Γ-point phonons, permittivity and Born charges with their ground state (17 atoms, 81 k-points, further k-points of its own for the field's response): 46 s on 16 vCPUs (AMD EPYC).", "pydefect, finite-size charge corrections, 38 runs: 2 to 6 s each on 4 vCPUs (AMD EPYC), summing to 94 s.", "Its runs, timed or not, include those on the perfect crystal, and the semilocal search for the defect's structures."]}}